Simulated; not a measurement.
{"formula": "NaAg2InF6", "space_group": "P2_1/c", "property": "electric field gradients and quadrupole couplings", "method": {"name": "r²SCAN", "program": "dft", "known_error": "In our tests on 74 crystals, 83 quadrupole couplings of various elements lay typically 10% from the measured ones, and within 25% four times in five, though small ones can be far off."}, "notes": ["The gradients are for atoms at rest. Vzz is the tensor's principal value of largest size. A coupling is the size of eQVzz/h, for the isotope's tabulated quadrupole moment Q (Stone, IAEA, INDC(NDS)-0833, 2021). A site's number counts its element's sites in the structure's order.", "Spin–orbit coupling is left out, which can move the gradients at and beside In. In our tests it moved some heavy elements' by next to nothing, and Bi's in Bi₂Se₃ by over half.", "The remaining notes are on the crystal's structure and ground state.", "r²SCAN puts Cu's and Ag's filled d levels too high, so such a compound's gap is typically 1 to 2 eV too narrow, and can close."], "caution": "Some of these results are doubtful; see the notes after them.", "values": {"sites": {"Na": {"Vzz_1e21_V_per_m2": -0.34, "asymmetry": 0.42, "isotope": "23Na", "quadrupole_coupling_size_MHz": 0.86, "highest_NQR_line_MHz": 0.442}, "Ag": {"Vzz_1e21_V_per_m2": -3.21, "asymmetry": 0.72}, "In": {"Vzz_1e21_V_per_m2": 1.41, "asymmetry": 0.86, "Vzz_axis": "at 66° to its shortest bond (to F)", "isotope": "115In", "quadrupole_coupling_size_MHz": 26.3, "highest_NQR_line_MHz": 4.11}, "F1": {"Vzz_1e21_V_per_m2": 5.53, "asymmetry": 0.19}, "F2": {"Vzz_1e21_V_per_m2": 6.31, "asymmetry": 0.26}, "F3": {"Vzz_1e21_V_per_m2": 5.17, "asymmetry": 0.81}}}, "structure": {"cell": {"a": 5.775, "b": 5.942, "c": 9.993, "beta": 124.56}, "sites": [["Na", "2a", 0, 0, 0], ["Ag", "4e", 0.2275, 0.0552, 0.747], ["In", "2d", 0.5, 0, 0.5], ["F", "4e", 0.1575, 0.1925, 0.4468], ["F", "4e", 0.2464, 0.7151, 0.433], ["F", "4e", 0.3753, 0.0471, 0.2609]], "relaxed_in": "r²SCAN", "starting_structure": "a calculated one from the Alexandria database"}, "ground_state": {"method": "r²SCAN", "program": "dft", "energy_above_hull_meV_per_atom": 0, "magnetic_order": "none"}, "notes_on_the_results": {"notes": ["By Löwdin's projections, In's p orbital along the axis of Vzz holds 0.34 electrons, and the two across it 0.35 each on average. These counts move charge from anions to cations, so they compare only between sites with like neighbours, and to about 0.03 electron. In our tests an imbalance of under 0.2 electron followed the gradient poorly.", "Where the asymmetry is near 1, Vzz's sign and axis say little."]}, "run_times": {"this_property": ["r²SCAN single point with electric field gradients (20 atoms, 150 k-points): 13 s on 16 vCPUs (Intel Xeon).", "r²SCAN single point (20 atoms, 150 k-points): 25 s on 16 vCPUs (Intel Xeon).", "Together these used 10 vCPU-minutes."]}}